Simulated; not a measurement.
{"formula": "PtInTeO6", "space_group": "P4_2nm", "property": "plasma frequency and Fermi velocity", "method": {"name": "r²SCAN", "program": "The DFT code and BoltzTraP2 26.3.1", "known_error": "In our tests on 28 metals, its plasma frequencies missed the measured ones by 13% in the median and were mostly too high, most of all in the magnets Fe and FeSn, at 1.7 and 2.6 times the measured."}, "notes": ["BoltzTraP2 interpolated the bands from 105 irreducible k-points. The sums over the Fermi surface are at 300 K, without spin–orbit coupling. The plasma frequency is Drude's, unscreened. All electrons are taken to have one mean free path λ, which isn't calculated. Correlations that make electrons heavier are left out."], "structure": {"cell": {"a": 4.785, "c": 9.613}, "sites": [["Pt", "2a", 0, 0, 0], ["In", "2a", 0, 0, 0.3343], ["Te", "2a", 0, 0, 0.6655], ["O", "4c", 0.1821, 0.1821, 0.8333], ["O", "4c", 0.197, 0.197, 0.1614], ["O", "4c", 0.198, 0.198, 0.5097]], "relaxed_in": "r²SCAN", "starting_structure": "a calculated one from the Alexandria database"}, "values": {"plasma_frequency_eV": 2.41, "rms_fermi_velocity_1e5_m_per_s": 4.07, "resistivity_times_mean_free_path_1e-16_ohm_m2": 34.9, "lowest_plasma_frequency_eV": 1.01, "highest_plasma_frequency_eV": 2.86, "resistivity_times_mean_free_path_along_best_axis_1e-16_ohm_m2": 24.7, "resistivity_times_mean_free_path_along_worst_axis_1e-16_ohm_m2": 202}, "ground_state": {"method": "r²SCAN", "program": "dft", "energy_above_hull_meV_per_atom": 115, "magnetic_order": "none"}, "notes_on_the_results": {"notes": ["The plasma frequency is 2.86 eV in the ab plane and 1.01 along c, with a root mean square of 2.41. On their own k-mesh, these sums have 0.16 states per eV and atom at the Fermi level.", "The resistivity times λ is 24.7 × 10⁻¹⁶ Ω m² in the ab plane and 202 along c, with a harmonic mean of 34.9."]}, "run_times": {"this_property": ["r²SCAN single point with band energies, 3 runs (18 atoms, 192 k-points): from 10 s (bands at 50 k-points) to 38 s (bands at 320 k-points) on 16 vCPUs (AMD EPYC), summing to 64 s.", "BoltzTraP2, band interpolation and Boltzmann transport, 2 runs (18 atoms, 2 bands): 2 s (50 irreducible k-points) and 2 s (105 irreducible k-points) on 4 vCPUs (AMD EPYC).", "Together these used 17 vCPU-minutes."]}}